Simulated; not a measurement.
{"formula": "Na3CeY2S6", "space_group": "C2/m", "property": "relaxed structure and formation energy", "method": {"name": "r²SCAN", "program": "dft", "known_error": "On compounds other than oxides and halides in our tests, it missed measured formation enthalpies by 0.06 eV per atom and volumes by 1.6% on average. Its competing phases and elements may have used any of our builds. Put on one zero, their energies agreed within 0.13 meV per atom in nine of ten, but about one magnetic run in fifty ended in another state."}, "notes": ["A learned potential took the relaxation's first steps, and DFT finished it. No distortion of lower symmetry was looked for, except any that an order of spins or orbitals brings, so the crystal may be unstable against one.", "The hull is built from a list of measured and predicted phases of these elements, in the same method. Most of those were relaxed by a learned potential and then loosely by DFT, which in a few left the potential's cell as it was.", "In our tests the cohesive energies of 22 transition metals missed by 0.4 eV per atom on average, and a compound carries its elements' errors in proportion.", "A label such as Na1 counts that element's sites, in the structure's order.", "The formation energy is relative to bcc Na, fcc Ce, hcp Y (ferromagnetic in r²SCAN, unlike the real metal; the moments lower that metal by about 40 meV per Y atom) and orthorhombic S₈.", "Our list of phases has no other structure of this formula, so none was compared.", "r²SCAN leaves the 4f electron of trivalent Ce at the Fermi level, which can make an insulator a metal. A partly filled 4f shell has several states in r²SCAN, and a calculation can end in one that is up to 0.1 eV per atom above the lowest.", "Beside the open 4f shell of trivalent Ce, Eu or Yb, the gap in r²SCAN usually opens at the 4f levels, and was 4 to 8 times too narrow in our tests on five oxides.", "r²SCAN can choose the wrong magnetic order, or give one to a crystal that really has none.", "The moment on Ce is the spin alone, without the orbital moment, which opposes the spin and is usually larger."], "caution": "Some of these results are doubtful; see the notes after them.", "structure": {"cell": {"a": 6.999, "b": 12.124, "c": 7.022, "beta": 109.44}, "sites": [["Na", "2a", 0, 0, 0], ["Na", "4g", 0, 0.3338, 0], ["Ce", "2d", 0, 0.5, 0.5], ["Y", "4h", 0, 0.1668, 0.5], ["S", "4i", 0.2341, 0, 0.7312], ["S", "8j", 0.2483, 0.3285, 0.7301]], "relaxed_in": "r²SCAN", "before_relaxation": {"source": "a calculated one from the Alexandria database", "space_group": "C2/m", "cell": {"a": 7, "b": 12.128, "c": 7.071, "beta": 109.26}, "sites": [["Na", "2a", 0, 0, 0], ["Na", "4g", 0, 0.3331, 0], ["Ce", "2d", 0, 0.5, 0.5], ["Y", "4h", 0, 0.1667, 0.5], ["S", "4i", 0.2356, 0, 0.7295], ["S", "8j", 0.2466, 0.3296, 0.7286]]}}, "values": {"formation_energy_eV_per_atom": -2.124, "energy_above_hull_meV_per_atom": 4, "cohesive_energy_eV_per_atom": 4.89, "band_gap_eV": 0.8, "gap_is_direct": true, "least_direct_gap_eV": 0.8, "density_g_per_cm3": 3.42, "volume_Å3_per_atom": 23.41, "magnetic_order": "ferromagnetic", "kind_of_order_is_decided_in_this_method": false, "net_moment_μB_per_formula_unit": 1.0, "dimensions_of_bonding": 3, "is_polar": false, "nearest_neighbours_Å": {"Y–S": 2.76, "Ce–S": 2.84, "Na–S": 2.88}, "neighbours": {"Na1": "6 S (2 at 2.88 and 4 at 2.97 Å) [NaS₆ octahedron, angles 86 to 94°]", "Na2": "6 S (2 at 2.89, 2 at 2.96 and 2 at 2.97 Å) [NaS₆ octahedron, angles 86 to 94°]", "Ce": "6 S (4 at 2.84 and 2 at 2.85 Å) [CeS₆ octahedron, angles 86 to 94°]", "Y": "6 S at 2.76 Å [YS₆ octahedron, angles 86 to 92°]", "S1": "2 Y at 2.76 Å, 1 Ce at 2.85 Å and 3 Na (1 at 2.88 and 2 at 2.96 Å)", "S2": "2 Y at 2.76 Å, 1 Ce at 2.84 Å and 3 Na (1 at 2.89 and 2 at 2.97 Å)"}, "lowest_mixture_of_other_formulas": [{"formula": "NaYS2", "space_group": "R-3m", "share_of_atoms": 0.667, "formation_energy_eV_per_atom": -2.146, "structure_is_from": "the Materials Project"}, {"formula": "NaCeS2", "space_group": "R-3m", "share_of_atoms": 0.333, "formation_energy_eV_per_atom": -2.094, "structure_is_from": "the Materials Project"}], "energy_above_that_mixture_meV_per_atom": 4}, "notes_on_the_results": {"notes": ["The lowest orders that were compared lie within 1 meV per magnetic atom of each other, so in this method the crystal would order only below about 10 K, if at all, unless other pairs of spins couple more strongly.", "Through its 6 S, each Na shares edges with 6 Na, 2 Ce and 4 Y, and corners with 2 Ce and 4 Y. Through its 6 S, Ce shares edges with 6 Na and 6 Y, and corners with 6 Na. Through its 6 S, Y shares edges with 6 Na, 3 Ce and 3 Y, and corners with 6 Na.", "The magnetic order is undecided, since the lowest states are too close to rank with confidence.", "The band gap is direct, at the zone-boundary point k = (0, 1, 0). Both edges of the gap belong to the majority spin. The valence bands are as high at Γ, to within 0.01 eV. Here k is in the reciprocal axes of the conventional cell."]}, "run_times": {"relaxation_and_ground_state": ["The learned potential PET-MAD, first guess at the structure, which DFT may not use (12 atoms): 8 s on 4 vCPUs (AMD EPYC).", "r²SCAN single point, 3 runs (12 atoms, spin-polarised): from 44 s (80 k-points, light settings) to 50 s (36 k-points) on 4 vCPUs (Intel Xeon), summing to 2.3 min.", "r²SCAN single point, 2 runs (spin-polarised): 22 s (24 atoms, 40 k-points, light settings) and 23 s (12 atoms, 160 k-points) on 16 vCPUs (Intel Xeon).", "r²SCAN relaxation (12 atoms, 80 k-points, spin-polarised, 5 steps): 21 s on 16 vCPUs (Intel Xeon).", "r²SCAN single point, 7 runs (spin-polarised): from 13 s (24 atoms, 40 k-points, light settings) to 53 s (24 atoms, 80 k-points) on 16 vCPUs (Intel Xeon), summing to 3.2 min.", "r²SCAN single point, 2 runs (12 atoms, 80 k-points, light settings): 13 s and 43 s (spin-polarised) on 4 vCPUs (Intel Xeon).", "r²SCAN single point with band energies, 2 runs (12 atoms, 160 k-points, spin-polarised): 40 s (bands at 27 k-points) and 80 s (bands at 150 k-points) on 16 vCPUs (Intel Xeon).", "Together these used 1.9 vCPU-hours."]}}